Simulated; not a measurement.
{"material": "TaPd₂ on GaSb(110)", "family": "metallic compounds on III–V and II–VI semiconductors", "design": {"semiconductor": "GaSb", "face": "(110)", "contact": "TaPd2"}, "name": "TaPd₂ on GaSb(110)", "semiconductor": "GaSb", "semiconductor_face": "(110)", "contact": "TaPd2", "contact_structure": "relaxed from COD 1523675", "contact_space_group": "Immm", "spin": "none, so any magnetic order is left out", "terminating_element": null, "segregated_element": null, "method": "Periodic cells of alternating semiconductor and contact, each with two interfaces and its own orientation of the contact, which takes the strain. The learned potential PET-MAD chose each cell's endings and arrangement. Our DFT code then relaxed all but the semiconductor's middle in r²SCAN (PAW, 480 eV). A barrier joins r²SCAN's Fermi level to the bulk's HSE06 band edges through the electrostatic potential in that middle, with spin–orbit coupling in the valence edge. It and the interface energy are means of the cell's two interfaces. The interface energy is against the bulk semiconductor and the strained contact, whose strain energy is the learned potential's, at the chemical potentials given, which are in the middle of any range that is left free, and against the pure element for any added atoms. That with no reservoir has each cell at the potentials that favour it least, of those that the two crystals allow. A relaxation has settled once its forces are under 0.12 eV/Å and the next step promises under 0.03 eV, or once they are under 0.35 eV/Å and two steps have gained under 0.03 eV.", "check_against_measurements": {"summary": "This method failed its comparison with measurements on such contacts. Against 47 published barriers of cleanly laid contacts on III–V crystals, nearly all pure metals and two on an antimony-covered face, it was 0.30 eV off (root mean square), and 0.19 eV too low on average. The difference between two contacts on one crystal was 0.22 eV off, which is worse than the 0.17 eV of predicting none, though the difference between two semiconductors under one metal did beat that. These compounds, the ordered alloys and interface energies are unchecked. So these values are this method's, and aren't known to be a real contact's.", "properties": {}}, "notes": ["every interface is clean and at 0 K; the search lets the outer 3 to 4 Å of each crystal mix, which for a reactive metal can take up most or all of the contact, as that may be only 11 Å thick", "the search is short and can miss the lowest arrangement, and the barriers have no image lowering or band bending", "the k-mesh is shifted to leave out the zone's centre, so states at a band's very edge aren't sampled; a negative barrier means that the Fermi level lies in the band, and its size is rough", "VASP supplied the band edges' small steps from the k-mesh to the true extrema, and the spin–orbit shift"], "caution": "Some of these results are doubtful; see the notes after them.", "electron_barrier_eV": 0.35, "hole_barrier_eV": 0.19, "hse06_band_gap_eV": 0.54, "interface_energy_J_per_m2": 0.28, "interface_energy_with_no_reservoir_J_per_m2": 0.83, "values_are": "means over the cells", "cells_without_a_result": 0, "barrier_standard_error_eV": 0.07, "barrier_standard_error_is": "from the 0.14 eV by which such a contact's cells usually scatter", "chemical_potentials_against_the_elements_eV": {"Ga": -0.23, "Sb": -0.23, "Ta": -0.7, "Pd": -0.35}, "cells": [{"contact_face": "(101)", "contact_strains_percent": [6.7, -2.8], "area_angstrom2": 53.2, "formula": "Ga26Pd33Sb24Ta12", "electron_barrier_eV": 0.34, "hole_barrier_eV": 0.2, "interface_energy_J_per_m2": 0.22, "rough_electron_barriers_at_the_semiconductors_upper_and_lower_faces_from_the_field_in_its_middle_eV": [0.25, 0.43], "depth_of_the_deepest_atom_whose_bonding_differs_from_the_bulks_angstrom": 4.4, "k_mesh": [4, 4, 1], "largest_force_eV_per_angstrom": 0.103, "relaxation_settled": true, "thickest_mixed_layer_angstrom": 1.9, "contact_atoms": 45, "contact_atoms_over_3.6_angstrom_from_the_semiconductors": 23, "structure_from_the_learned_potential": {"lattice_angstrom": [[4.336, 6.132, 0.0], [-4.336, 6.132, 0.0], [-0.746, -2.065, 38.95]], "species": ["Pd", "Pd", "Pd", "Ta", "Ta", "Ta", "Pd", "Pd", "Pd", "Pd", "Pd", "Pd", "Ga", "Ga", "Sb", "Ga", "Pd", "Pd", "Sb", "Ga", "Ga", "Sb", "Sb", "Ga", "Sb", "Sb", "Ga", "Ga", "Sb", "Sb", "Ga", "Ga", "Sb", "Sb", "Ga", "Ga", "Sb", "Sb", "Ga", "Ga", "Sb", "Sb", "Ga", "Ga", "Sb", "Sb", "Ga", "Ga", "Sb", "Ga", "Ga", "Sb", "Ga", "Sb", "Sb", "Ga", "Ga", "Sb", "Ga", "Sb", "Pd", "Pd", "Sb", "Sb", "Ga", "Pd", "Pd", "Ga", "Pd", "Pd", "Pd", "Ta", "Ta", "Ta", "Pd", "Pd", "Pd", "Pd", "Pd", "Pd", "Ta", "Ta", "Ta", "Pd", "Pd", "Pd", "Pd", "Pd", "Pd", "Ta", "Ta", "Ta", "Pd", "Pd", "Pd"], "cartesian_positions_angstrom": [[0.751, 4.679, -14.544], [-3.583, 6.727, -14.534], [0.749, 8.778, -14.523], [-0.977, 6.726, -13.729], [-0.965, 2.658, -13.7], [-0.971, 10.809, -13.678], [1.601, 6.716, -12.827], [1.62, 2.66, -12.782], [-2.752, 4.666, -12.755], [-0.143, 4.69, -11.853], [-0.127, 0.727, -11.801], [-0.2, 8.714, -11.782], [2.233, 8.623, -11.21], [-1.845, 6.627, -11.154], [2.565, 4.835, -10.919], [0.77, 2.462, -10.234], [0.828, 10.995, -9.972], [0.763, 6.707, -9.934], [-0.986, 4.386, -9.22], [-0.192, 8.904, -9.196], [0.124, 12.019, -7.835], [2.293, 7.621, -7.738], [-2.216, 7.848, -7.639], [-0.026, 6.28, -7.449], [0.0, 10.731, -5.42], [0.0, 4.599, -5.42], [-2.168, 9.198, -5.42], [-2.168, 3.066, -5.42], [-2.168, 7.665, -3.252], [2.168, 7.665, -3.252], [0.0, 0.0, -3.252], [0.0, 6.132, -3.252], [0.0, 10.731, -1.084], [0.0, 4.599, -1.084], [-2.168, 9.198, -1.084], [-2.168, 3.066, -1.084], [-2.168, 7.665, 1.084], [2.168, 7.665, 1.084], [-4.336, 6.132, 1.084], [0.0, 6.132, 1.084], [0.0, 10.731, 3.252], [0.0, 4.599, 3.252], [2.168, 3.066, 3.252], [-2.168, 3.066, 3.252], [-2.168, 7.665, 5.42], [2.168, 7.665, 5.42], [-4.336, 6.132, 5.42], [0.0, 6.132, 5.42], [-0.021, 10.714, 7.566], [-2.182, 9.178, 7.592], [2.173, 9.204, 7.603], [0.012, 4.61, 7.62], [4.275, 6.194, 9.658], [-2.161, 7.597, 9.73], [2.138, 7.728, 9.822], [0.032, 6.098, 9.84], [2.148, 3.108, 11.752], [0.004, 10.852, 11.879], [-2.105, 3.283, 11.9], [0.093, 4.718, 12.122], [-0.875, 9.252, 13.905], [3.73, 6.183, 13.968], [-2.383, 7.068, 14.45], [1.996, 8.452, 14.511], [1.594, 4.759, 14.595], [0.093, 6.694, 15.506], [0.119, 2.693, 15.549], [-0.021, 10.774, 15.818], [-1.819, 4.676, 16.312], [2.695, 6.652, 16.474], [-1.637, 8.811, 16.502], [0.888, 4.668, 17.308], [-3.379, 6.806, 17.319], [0.956, 8.67, 17.322], [-0.822, 6.68, 18.184], [-0.824, 2.647, 18.202], [-0.836, 10.805, 18.257], [-2.577, 4.667, 19.048], [1.76, 2.631, 19.097], [1.761, 6.706, 19.09], [0.015, 4.665, 19.996], [0.017, 8.757, 19.989], [0.02, 0.578, 19.988], [2.621, 4.668, 20.885], [-1.713, 2.625, 20.856], [-1.708, 6.708, 20.845], [0.904, 10.801, 21.74], [0.895, 2.62, 21.751], [0.894, 6.715, 21.754], [-0.822, 4.666, 22.6], [-0.826, 8.752, 22.598], [3.512, 6.706, 22.599], [1.765, 4.665, 23.526], [1.754, 8.752, 23.523], [-2.57, 6.713, 23.514]]}, "structure_relaxed_in_r2scan": {"lattice_angstrom": [[4.336, 6.132, 0.0], [-4.336, 6.132, 0.0], [-0.729, -2.068, 38.945]], "species": ["Pd", "Pd", "Pd", "Ta", "Ta", "Ta", "Pd", "Pd", "Pd", "Pd", "Pd", "Pd", "Ga", "Ga", "Sb", "Ga", "Pd", "Pd", "Sb", "Ga", "Ga", "Sb", "Sb", "Ga", "Sb", "Sb", "Ga", "Ga", "Sb", "Sb", "Ga", "Ga", "Sb", "Sb", "Ga", "Ga", "Sb", "Sb", "Ga", "Ga", "Sb", "Sb", "Ga", "Ga", "Sb", "Sb", "Ga", "Ga", "Sb", "Ga", "Ga", "Sb", "Ga", "Sb", "Sb", "Ga", "Ga", "Sb", "Ga", "Sb", "Pd", "Pd", "Sb", "Sb", "Ga", "Pd", "Pd", "Ga", "Pd", "Pd", "Pd", "Ta", "Ta", "Ta", "Pd", "Pd", "Pd", "Pd", "Pd", "Pd", "Ta", "Ta", "Ta", "Pd", "Pd", "Pd", "Pd", "Pd", "Pd", "Ta", "Ta", "Ta", "Pd", "Pd", "Pd"], "cartesian_positions_angstrom": [[0.702, 4.692, -14.51], [-3.615, 6.743, -14.513], [0.707, 8.786, -14.515], [-1.013, 6.722, -13.732], [-1.027, 2.677, -13.704], [-1.009, 10.815, -13.71], [1.558, 6.718, -12.802], [1.536, 2.721, -12.755], [-2.805, 4.67, -12.774], [-0.216, 4.759, -11.739], [-0.174, 0.784, -11.771], [-0.245, 8.651, -11.793], [2.206, 8.712, -11.221], [-1.957, 6.643, -11.199], [2.575, 4.801, -10.953], [0.791, 2.512, -10.192], [0.86, 10.945, -10.005], [1.001, 6.796, -9.921], [-1.052, 4.185, -9.044], [-0.216, 8.872, -9.209], [0.202, 11.977, -7.836], [2.384, 7.576, -7.68], [-2.22, 7.829, -7.667], [-0.016, 6.21, -7.542], [0.0, 10.731, -5.42], [0.0, 4.599, -5.42], [-2.168, 9.198, -5.42], [-2.168, 3.066, -5.42], [-2.168, 7.665, -3.252], [2.168, 7.665, -3.252], [0.0, 0.0, -3.252], [0.0, 6.132, -3.252], [0.0, 10.731, -1.084], [0.0, 4.599, -1.084], [-2.168, 9.198, -1.084], [-2.168, 3.066, -1.084], [-2.168, 7.665, 1.084], [2.168, 7.665, 1.084], [-4.336, 6.132, 1.084], [0.0, 6.132, 1.084], [0.0, 10.731, 3.252], [0.0, 4.599, 3.252], [2.168, 3.066, 3.252], [-2.168, 3.066, 3.252], [-2.168, 7.665, 5.42], [2.168, 7.665, 5.42], [-4.336, 6.132, 5.42], [0.0, 6.132, 5.42], [-0.013, 10.713, 7.572], [-2.171, 9.173, 7.582], [2.183, 9.206, 7.597], [0.024, 4.604, 7.595], [4.279, 6.169, 9.669], [-2.149, 7.567, 9.694], [2.161, 7.721, 9.806], [0.053, 6.099, 9.779], [2.196, 3.082, 11.704], [0.049, 10.805, 11.904], [-2.048, 3.237, 11.916], [0.154, 4.702, 12.027], [-0.98, 9.295, 13.943], [3.718, 6.169, 13.963], [-2.388, 7.03, 14.48], [1.981, 8.544, 14.564], [1.437, 4.788, 14.569], [0.098, 6.771, 15.511], [0.137, 2.662, 15.536], [-0.057, 10.786, 15.839], [-1.801, 4.665, 16.256], [2.704, 6.677, 16.465], [-1.625, 8.806, 16.536], [0.927, 4.685, 17.311], [-3.369, 6.793, 17.347], [0.96, 8.685, 17.374], [-0.821, 6.661, 18.18], [-0.814, 2.665, 18.188], [-0.854, 10.818, 18.263], [-2.562, 4.672, 19.031], [1.764, 2.616, 19.101], [1.765, 6.722, 19.081], [0.032, 4.664, 19.996], [0.005, 8.769, 19.994], [0.004, 0.585, 19.992], [2.609, 4.676, 20.903], [-1.723, 2.635, 20.868], [-1.719, 6.706, 20.855], [0.89, 10.809, 21.729], [0.89, 2.622, 21.76], [0.893, 6.717, 21.748], [-0.839, 4.674, 22.598], [-0.831, 8.753, 22.587], [3.502, 6.718, 22.611], [1.738, 4.674, 23.546], [1.73, 8.762, 23.54], [-2.598, 6.715, 23.546]]}}, {"contact_face": "(010)", "contact_strains_percent": [6.4, 2.7], "area_angstrom2": 53.2, "formula": "Ga27Pd33Sb25Ta12", "electron_barrier_eV": 0.4, "hole_barrier_eV": 0.14, "interface_energy_J_per_m2": 0.39, "k_mesh": [4, 4, 1], "largest_force_eV_per_angstrom": 0.081, "relaxation_settled": true, "thickest_mixed_layer_angstrom": 2.1, "contact_atoms": 45, "contact_atoms_over_3.6_angstrom_from_the_semiconductors": 20, "structure_from_the_learned_potential": {"lattice_angstrom": [[0.0, 6.132, 0.0], [-8.672, 0.0, 0.0], [-3.934, -1.585, 40.06]], "species": ["Ta", "Pd", "Pd", "Ta", "Pd", "Pd", "Ga", "Ga", "Sb", "Pd", "Pd", "Pd", "Pd", "Ga", "Ga", "Sb", "Ga", "Sb", "Sb", "Ga", "Sb", "Ga", "Ga", "Sb", "Ga", "Sb", "Sb", "Sb", "Ga", "Ga", "Sb", "Sb", "Ga", "Ga", "Sb", "Sb", "Ga", "Ga", "Sb", "Sb", "Ga", "Ga", "Sb", "Sb", "Ga", "Ga", "Sb", "Sb", "Ga", "Ga", "Sb", "Sb", "Ga", "Ga", "Ga", "Ga", "Sb", "Sb", "Pd", "Ga", "Sb", "Pd", "Pd", "Pd", "Pd", "Sb", "Ga", "Ta", "Ta", "Pd", "Pd", "Pd", "Pd", "Ta", "Ta", "Pd", "Pd", "Pd", "Pd", "Ta", "Ta", "Pd", "Pd", "Pd", "Pd", "Ta", "Ta", "Pd", "Pd", "Pd", "Pd", "Ta", "Ta", "Pd", "Pd", "Pd", "Pd"], "cartesian_positions_angstrom": [[-4.157, 1.142, -16.366], [-6.954, 4.172, -16.336], [-6.917, 1.169, -16.343], [-4.128, 4.201, -16.283], [-1.102, 1.166, -16.264], [-1.208, 4.141, -16.194], [-8.134, 2.647, -14.663], [-2.622, 2.469, -14.616], [-8.37, 5.684, -14.611], [-2.735, 5.884, -14.476], [-5.515, 5.694, -14.476], [-5.409, 2.688, -14.339], [-1.174, 3.84, -13.187], [-3.947, 4.266, -12.948], [-4.335, 0.927, -12.719], [-6.809, 1.73, -12.067], [-0.148, 5.968, -11.853], [-1.998, 1.742, -11.764], [-4.333, 4.691, -10.045], [-6.434, 3.099, -9.784], [-8.662, 4.559, -9.642], [-2.254, 3.168, -9.536], [-4.355, 6.075, -7.674], [-6.468, 1.557, -7.614], [-8.638, 0.051, -7.557], [-2.191, 1.491, -7.53], [-4.336, 4.599, -5.42], [0.0, 4.599, -5.42], [-2.168, 3.066, -5.42], [-6.504, 3.066, -5.42], [-2.168, 1.533, -3.252], [-6.504, 1.533, -3.252], [0.0, 0.0, -3.252], [-4.336, 0.0, -3.252], [0.0, 4.599, -1.084], [-4.336, 4.599, -1.084], [-6.504, 3.066, -1.084], [-2.168, 3.066, -1.084], [-6.504, 1.533, 1.084], [-2.168, 1.533, 1.084], [-4.336, 0.0, 1.084], [0.0, 0.0, 1.084], [-4.336, 4.599, 3.252], [0.0, 4.599, 3.252], [-2.168, 3.066, 3.252], [-6.504, 3.066, 3.252], [-2.168, 1.533, 5.42], [-6.504, 1.533, 5.42], [0.0, 0.0, 5.42], [-4.336, 0.0, 5.42], [-8.619, 4.523, 7.524], [-4.359, 4.568, 7.524], [-2.16, 3.053, 7.609], [-6.47, 2.946, 7.736], [-4.504, 6.143, 9.645], [-0.3, 5.795, 9.764], [-2.304, 1.557, 9.843], [-6.35, 1.82, 10.247], [-0.069, 1.574, 11.342], [-0.748, 3.992, 11.406], [-3.866, 4.182, 11.383], [-2.355, 2.501, 12.767], [-5.209, 2.561, 12.926], [-2.309, 5.69, 12.985], [-5.101, 5.772, 13.074], [-7.889, 5.738, 13.144], [-7.841, 2.64, 13.398], [-3.68, 4.124, 14.742], [-3.682, 1.12, 14.794], [-0.796, 1.129, 14.75], [-0.78, 4.128, 14.743], [-6.53, 4.15, 14.9], [-6.535, 1.114, 14.947], [-8.068, 5.687, 16.594], [-8.055, 2.633, 16.612], [-5.007, 5.673, 16.604], [-5.017, 2.643, 16.638], [-2.24, 5.68, 16.546], [-2.238, 2.637, 16.577], [-3.633, 4.166, 18.388], [-3.638, 1.084, 18.373], [-0.75, 4.171, 18.414], [-0.752, 1.081, 18.402], [-6.602, 4.173, 18.353], [-6.6, 1.074, 18.337], [-7.96, 2.62, 20.165], [-7.968, 5.686, 20.181], [-5.092, 2.624, 20.154], [-5.086, 5.688, 20.173], [-2.28, 2.625, 20.176], [-2.271, 5.691, 20.216], [-3.694, 1.097, 21.96], [-3.692, 4.144, 21.961], [-0.718, 1.122, 21.928], [-0.73, 4.135, 21.943], [-6.578, 1.09, 22.0], [-6.571, 4.142, 22.021]]}, "structure_relaxed_in_r2scan": {"lattice_angstrom": [[0.0, 6.132, 0.0], [-8.672, 0.0, 0.0], [-3.918, -1.583, 40.073]], "species": ["Ta", "Pd", "Pd", "Ta", "Pd", "Pd", "Ga", "Ga", "Sb", "Pd", "Pd", "Pd", "Pd", "Ga", "Ga", "Sb", "Ga", "Sb", "Sb", "Ga", "Sb", "Ga", "Ga", "Sb", "Ga", "Sb", "Sb", "Sb", "Ga", "Ga", "Sb", "Sb", "Ga", "Ga", "Sb", "Sb", "Ga", "Ga", "Sb", "Sb", "Ga", "Ga", "Sb", "Sb", "Ga", "Ga", "Sb", "Sb", "Ga", "Ga", "Sb", "Sb", "Ga", "Ga", "Ga", "Ga", "Sb", "Sb", "Pd", "Ga", "Sb", "Pd", "Pd", "Pd", "Pd", "Sb", "Ga", "Ta", "Ta", "Pd", "Pd", "Pd", "Pd", "Ta", "Ta", "Pd", "Pd", "Pd", "Pd", "Ta", "Ta", "Pd", "Pd", "Pd", "Pd", "Ta", "Ta", "Pd", "Pd", "Pd", "Pd", "Ta", "Ta", "Pd", "Pd", "Pd", "Pd"], "cartesian_positions_angstrom": [[-4.168, 1.145, -16.37], [-6.952, 4.179, -16.354], [-6.927, 1.192, -16.356], [-4.129, 4.193, -16.234], [-1.136, 1.204, -16.274], [-1.232, 4.142, -16.231], [-8.097, 2.67, -14.619], [-2.634, 2.463, -14.633], [-8.376, 5.687, -14.66], [-2.744, 5.919, -14.48], [-5.518, 5.701, -14.477], [-5.458, 2.707, -14.313], [-1.205, 3.855, -13.231], [-3.877, 4.244, -12.966], [-4.31, 0.928, -12.739], [-6.777, 1.667, -12.025], [-0.126, 5.932, -11.885], [-1.977, 1.723, -11.78], [-4.336, 4.692, -10.058], [-6.44, 3.094, -9.779], [-8.669, 4.554, -9.641], [-2.258, 3.142, -9.548], [-4.358, 6.065, -7.676], [-6.468, 1.552, -7.609], [-8.644, 0.05, -7.561], [-2.197, 1.485, -7.525], [-4.336, 4.599, -5.42], [0.0, 4.599, -5.42], [-2.168, 3.066, -5.42], [-6.504, 3.066, -5.42], [-2.168, 1.533, -3.252], [-6.504, 1.533, -3.252], [0.0, 0.0, -3.252], [-4.336, 0.0, -3.252], [0.0, 4.599, -1.084], [-4.336, 4.599, -1.084], [-6.504, 3.066, -1.084], [-2.168, 3.066, -1.084], [-6.504, 1.533, 1.084], [-2.168, 1.533, 1.084], [-4.336, 0.0, 1.084], [0.0, 0.0, 1.084], [-4.336, 4.599, 3.252], [0.0, 4.599, 3.252], [-2.168, 3.066, 3.252], [-6.504, 3.066, 3.252], [-2.168, 1.533, 5.42], [-6.504, 1.533, 5.42], [0.0, 0.0, 5.42], [-4.336, 0.0, 5.42], [-8.616, 4.539, 7.532], [-4.359, 4.549, 7.499], [-2.153, 3.041, 7.624], [-6.477, 2.927, 7.736], [-4.493, 6.11, 9.607], [-0.267, 5.832, 9.772], [-2.326, 1.57, 9.866], [-6.346, 1.756, 10.215], [-0.049, 1.633, 11.316], [-0.773, 4.023, 11.404], [-3.829, 4.207, 11.4], [-2.344, 2.487, 12.789], [-5.187, 2.541, 12.916], [-2.303, 5.7, 13.002], [-5.096, 5.785, 13.088], [-7.892, 5.727, 13.185], [-7.849, 2.655, 13.381], [-3.675, 4.126, 14.72], [-3.688, 1.13, 14.793], [-0.787, 1.129, 14.79], [-0.788, 4.106, 14.771], [-6.524, 4.126, 14.898], [-6.546, 1.132, 14.959], [-8.057, 5.684, 16.577], [-8.036, 2.639, 16.617], [-5.029, 5.677, 16.616], [-5.02, 2.636, 16.654], [-2.252, 5.686, 16.556], [-2.235, 2.634, 16.619], [-3.642, 4.171, 18.397], [-3.642, 1.079, 18.388], [-0.753, 4.178, 18.436], [-0.754, 1.072, 18.416], [-6.605, 4.173, 18.382], [-6.596, 1.085, 18.367], [-7.976, 2.625, 20.166], [-7.97, 5.688, 20.185], [-5.088, 2.639, 20.16], [-5.081, 5.684, 20.175], [-2.28, 2.628, 20.168], [-2.27, 5.692, 20.225], [-3.688, 1.107, 21.97], [-3.702, 4.15, 21.984], [-0.722, 1.127, 21.914], [-0.723, 4.131, 21.93], [-6.566, 1.092, 21.958], [-6.579, 4.152, 22.02]]}}, {"contact_face": "(001)", "contact_strains_percent": [6.7, 0.3], "area_angstrom2": 106.4, "formula": "Ga49Pd74Sb47Ta27", "electron_barrier_eV": 0.3, "hole_barrier_eV": 0.23, "interface_energy_J_per_m2": 0.2, "rough_electron_barriers_at_the_semiconductors_upper_and_lower_faces_from_the_field_in_its_middle_eV": [0.39, 0.21], "depth_of_the_deepest_atom_whose_bonding_differs_from_the_bulks_angstrom": 4.1, "k_mesh": [4, 2, 1], "largest_force_eV_per_angstrom": 0.073, "relaxation_settled": true, "thickest_mixed_layer_angstrom": 1.9, "contact_atoms": 101, "contact_atoms_over_3.6_angstrom_from_the_semiconductors": 59, "structure_from_the_learned_potential": {"lattice_angstrom": [[8.672, 0.0, 0.0], [0.0, 12.264, 0.0], [0.393, 1.793, 40.055]], "species": ["Ta", "Ta", "Ta", "Ta", "Ta", "Ta", "Ta", "Ta", "Ta", "Pd", "Pd", "Pd", "Pd", "Pd", "Pd", "Pd", "Pd", "Pd", "Ga", "Sb", "Pd", "Pd", "Pd", "Pd", "Pd", "Pd", "Pd", "Ga", "Ga", "Ga", "Sb", "Sb", "Ga", "Pd", "Pd", "Sb", "Pd", "Ga", "Sb", "Sb", "Ga", "Sb", "Ga", "Sb", "Ga", "Ga", "Sb", "Sb", "Sb", "Ga", "Ga", "Ga", "Sb", "Sb", "Sb", "Sb", "Sb", "Ga", "Ga", "Ga", "Ga", "Sb", "Sb", "Sb", "Sb", "Ga", "Ga", "Ga", "Ga", "Sb", "Sb", "Sb", "Sb", "Ga", "Ga", "Ga", "Ga", "Sb", "Sb", "Sb", "Sb", "Ga", "Ga", "Ga", "Ga", "Sb", "Sb", "Sb", "Sb", "Ga", "Ga", "Ga", "Ga", "Sb", "Sb", "Sb", "Sb", "Ga", "Ga", "Ga", "Ga", "Ga", "Ga", "Sb", "Sb", "Sb", "Ga", "Ga", "Sb", "Ga", "Sb", "Ga", "Ga", "Sb", "Sb", "Sb", "Pd", "Pd", "Sb", "Sb", "Sb", "Ga", "Ga", "Ga", "Ga", "Pd", "Pd", "Pd", "Pd", "Pd", "Pd", "Pd", "Pd", "Ga", "Pd", "Pd", "Pd", "Pd", "Pd", "Pd", "Pd", "Pd", "Pd", "Ta", "Ta", "Ta", "Ta", "Ta", "Ta", "Ta", "Ta", "Ta", "Pd", "Pd", "Pd", "Pd", "Pd", "Pd", "Pd", "Pd", "Pd", "Pd", "Pd", "Pd", "Pd", "Pd", "Pd", "Pd", "Pd", "Pd", "Ta", "Ta", "Ta", "Ta", "Ta", "Ta", "Ta", "Ta", "Ta", "Pd", "Pd", "Pd", "Pd", "Pd", "Pd", "Pd", "Pd", "Pd", "Pd", "Pd", "Pd", "Pd", "Pd", "Pd", "Pd", "Pd", "Pd"], "cartesian_positions_angstrom": [[0.152, 11.622, -16.257], [7.877, 2.068, -16.234], [2.08, 6.182, -16.157], [3.061, 3.44, -16.128], [6.91, 4.79, -16.12], [1.094, 8.898, -16.14], [5.918, 7.533, -16.133], [4.026, 0.71, -16.111], [4.977, 10.262, -16.113], [3.511, 8.212, -14.86], [4.498, 5.469, -14.832], [0.686, 4.182, -14.785], [8.303, 6.862, -14.789], [7.356, 9.556, -14.792], [2.566, 10.944, -14.791], [5.463, 2.759, -14.764], [1.6, 1.373, -14.724], [6.468, 12.258, -14.727], [0.319, 11.238, -13.556], [7.879, 2.282, -13.412], [4.886, 10.227, -13.405], [1.138, 8.868, -13.407], [2.169, 6.226, -13.364], [4.066, 0.711, -13.356], [3.042, 3.49, -13.308], [5.823, 7.542, -13.302], [6.88, 4.842, -13.268], [4.481, 5.458, -12.316], [0.772, 4.554, -12.272], [5.267, 2.647, -12.197], [3.423, 8.292, -12.119], [8.157, 7.202, -12.121], [5.974, 12.027, -12.028], [7.383, 9.804, -12.027], [2.342, 11.071, -11.874], [2.146, 1.493, -11.749], [8.365, 0.391, -11.627], [6.334, 2.93, -9.902], [0.12, 10.756, -9.848], [4.425, 11.038, -9.809], [6.44, 9.291, -9.785], [8.631, 4.328, -9.734], [2.393, 9.329, -9.729], [4.319, 4.703, -9.694], [2.258, 3.04, -9.54], [8.674, 6.103, -7.67], [6.528, 7.693, -7.66], [2.174, 7.687, -7.643], [6.484, 1.553, -7.616], [8.624, 12.258, -7.588], [4.35, 6.2, -7.534], [4.355, 0.035, -7.506], [2.163, 1.453, -7.482], [0.0, 10.731, -5.42], [0.0, 4.599, -5.42], [4.336, 10.731, -5.42], [4.336, 4.599, -5.42], [2.168, 3.066, -5.42], [2.168, 9.198, -5.42], [6.504, 3.066, -5.42], [6.504, 9.198, -5.42], [2.168, 1.533, -3.252], [2.168, 7.665, -3.252], [6.504, 1.533, -3.252], [6.504, 7.665, -3.252], [4.336, 6.132, -3.252], [4.336, 0.0, -3.252], [0.0, 6.132, -3.252], [0.0, 0.0, -3.252], [4.336, 4.599, -1.084], [4.336, 10.731, -1.084], [0.0, 4.599, -1.084], [0.0, 10.731, -1.084], [6.504, 9.198, -1.084], [6.504, 3.066, -1.084], [2.168, 9.198, -1.084], [2.168, 3.066, -1.084], [6.504, 7.665, 1.084], [6.504, 1.533, 1.084], [2.168, 7.665, 1.084], [2.168, 1.533, 1.084], [0.0, 0.0, 1.084], [0.0, 6.132, 1.084], [4.336, 0.0, 1.084], [4.336, 6.132, 1.084], [0.0, 10.731, 3.252], [0.0, 4.599, 3.252], [4.336, 10.731, 3.252], [4.336, 4.599, 3.252], [2.168, 3.066, 3.252], [2.168, 9.198, 3.252], [6.504, 3.066, 3.252], [6.504, 9.198, 3.252], [2.168, 1.533, 5.42], [2.168, 7.665, 5.42], [6.504, 1.533, 5.42], [6.504, 7.665, 5.42], [4.336, 6.132, 5.42], [4.336, 0.0, 5.42], [0.0, 6.132, 5.42], [0.0, 0.0, 5.42], [6.677, 3.273, 7.415], [2.0, 3.256, 7.453], [0.026, 10.621, 7.51], [4.358, 4.554, 7.52], [4.281, 10.656, 7.573], [6.495, 9.153, 7.679], [2.17, 9.046, 7.693], [0.005, 4.935, 7.822], [8.488, 0.087, 9.432], [6.354, 1.578, 9.46], [4.821, 6.068, 9.593], [4.214, 0.033, 9.642], [1.964, 1.673, 9.648], [2.189, 7.345, 9.871], [6.785, 7.903, 10.081], [4.394, 7.549, 11.521], [0.362, 8.335, 11.566], [4.108, 10.173, 11.625], [8.096, 11.022, 11.754], [5.691, 4.629, 11.778], [0.787, 5.799, 11.824], [1.914, 3.29, 11.914], [6.845, 1.879, 12.018], [2.999, 0.562, 12.053], [6.383, 9.27, 12.827], [8.214, 3.873, 12.888], [3.293, 5.278, 12.89], [1.722, 10.618, 12.904], [7.209, 6.591, 12.928], [0.577, 1.152, 12.95], [5.462, 12.11, 12.958], [4.371, 2.534, 12.98], [2.406, 7.966, 13.07], [4.814, 7.27, 14.331], [0.1, 8.63, 14.352], [3.991, 9.989, 14.369], [1.011, 5.948, 14.382], [7.844, 11.34, 14.379], [1.948, 3.191, 14.421], [5.8, 4.569, 14.422], [6.828, 1.841, 14.452], [2.996, 0.454, 14.468], [7.255, 6.598, 15.672], [6.365, 9.296, 15.662], [3.406, 5.24, 15.709], [0.561, 1.13, 15.728], [1.551, 10.654, 15.728], [5.417, 12.03, 15.733], [4.392, 2.511, 15.755], [8.242, 3.895, 15.749], [2.483, 7.957, 15.819], [0.062, 8.627, 17.077], [4.9, 7.275, 17.07], [1.012, 5.914, 17.096], [7.8, 11.35, 17.076], [3.961, 9.999, 17.082], [6.821, 1.826, 17.118], [2.977, 0.451, 17.125], [5.836, 4.552, 17.106], [1.992, 3.191, 17.111], [6.344, 9.314, 18.429], [2.485, 7.958, 18.475], [7.294, 6.59, 18.445], [5.388, 12.042, 18.452], [1.527, 10.665, 18.445], [4.407, 2.51, 18.467], [0.56, 1.134, 18.445], [3.436, 5.244, 18.448], [8.259, 3.867, 18.454], [3.935, 10.005, 19.814], [0.061, 8.632, 19.82], [4.895, 7.279, 19.814], [2.969, 0.458, 19.828], [7.778, 11.352, 19.807], [2.01, 3.192, 19.832], [6.805, 1.822, 19.831], [1.028, 5.915, 19.826], [5.843, 4.554, 19.83], [6.336, 9.314, 21.18], [2.478, 7.963, 21.191], [7.303, 6.585, 21.201], [5.377, 12.046, 21.191], [1.509, 10.683, 21.187], [4.41, 2.51, 21.206], [0.553, 1.144, 21.159], [3.448, 5.24, 21.197], [8.267, 3.861, 21.167], [3.925, 10.012, 22.526], [0.061, 8.635, 22.554], [4.898, 7.28, 22.542], [2.971, 0.466, 22.55], [7.764, 11.358, 22.544], [2.028, 3.195, 22.579], [6.801, 1.822, 22.571], [1.047, 5.913, 22.561], [5.852, 4.549, 22.571]]}, "structure_relaxed_in_r2scan": {"lattice_angstrom": [[8.672, 0.0, 0.0], [0.0, 12.264, 0.0], [0.398, 1.783, 40.025]], "species": ["Ta", "Ta", "Ta", "Ta", "Ta", "Ta", "Ta", "Ta", "Ta", "Pd", "Pd", "Pd", "Pd", "Pd", "Pd", "Pd", "Pd", "Pd", "Ga", "Sb", "Pd", "Pd", "Pd", "Pd", "Pd", "Pd", "Pd", "Ga", "Ga", "Ga", "Sb", "Sb", "Ga", "Pd", "Pd", "Sb", "Pd", "Ga", "Sb", "Sb", "Ga", "Sb", "Ga", "Sb", "Ga", "Ga", "Sb", "Sb", "Sb", "Ga", "Ga", "Ga", "Sb", "Sb", "Sb", "Sb", "Sb", "Ga", "Ga", "Ga", "Ga", "Sb", "Sb", "Sb", "Sb", "Ga", "Ga", "Ga", "Ga", "Sb", "Sb", "Sb", "Sb", "Ga", "Ga", "Ga", "Ga", "Sb", "Sb", "Sb", "Sb", "Ga", "Ga", "Ga", "Ga", "Sb", "Sb", "Sb", "Sb", "Ga", "Ga", "Ga", "Ga", "Sb", "Sb", "Sb", "Sb", "Ga", "Ga", "Ga", "Ga", "Ga", "Ga", "Sb", "Sb", "Sb", "Ga", "Ga", "Sb", "Ga", "Sb", "Ga", "Ga", "Sb", "Sb", "Sb", "Pd", "Pd", "Sb", "Sb", "Sb", "Ga", "Ga", "Ga", "Ga", "Pd", "Pd", "Pd", "Pd", "Pd", "Pd", "Pd", "Pd", "Ga", "Pd", "Pd", "Pd", "Pd", "Pd", "Pd", "Pd", "Pd", "Pd", "Ta", "Ta", "Ta", "Ta", "Ta", "Ta", "Ta", "Ta", "Ta", "Pd", "Pd", "Pd", "Pd", "Pd", "Pd", "Pd", "Pd", "Pd", "Pd", "Pd", "Pd", "Pd", "Pd", "Pd", "Pd", "Pd", "Pd", "Ta", "Ta", "Ta", "Ta", "Ta", "Ta", "Ta", "Ta", "Ta", "Pd", "Pd", "Pd", "Pd", "Pd", "Pd", "Pd", "Pd", "Pd", "Pd", "Pd", "Pd", "Pd", "Pd", "Pd", "Pd", "Pd", "Pd"], "cartesian_positions_angstrom": [[0.168, 11.63, -16.226], [7.858, 2.08, -16.241], [2.097, 6.186, -16.139], [3.034, 3.454, -16.096], [6.889, 4.812, -16.1], [1.083, 8.873, -16.128], [5.912, 7.562, -16.135], [4.026, 0.712, -16.093], [4.982, 10.275, -16.098], [3.483, 8.244, -14.828], [4.513, 5.494, -14.799], [0.643, 4.19, -14.762], [8.26, 6.872, -14.776], [7.399, 9.586, -14.781], [2.516, 10.949, -14.746], [5.45, 2.774, -14.739], [1.598, 1.406, -14.697], [6.457, 12.272, -14.696], [0.312, 11.19, -13.495], [7.86, 2.263, -13.419], [4.854, 10.239, -13.401], [1.137, 8.833, -13.384], [2.132, 6.201, -13.387], [4.047, 0.693, -13.379], [3.039, 3.543, -13.3], [5.845, 7.575, -13.346], [6.866, 4.852, -13.25], [4.482, 5.494, -12.306], [0.735, 4.535, -12.264], [5.288, 2.556, -12.187], [3.467, 8.229, -12.143], [8.132, 7.185, -12.101], [5.937, 12.008, -12.023], [7.356, 9.774, -12.029], [2.329, 11.055, -11.842], [2.101, 1.499, -11.815], [8.326, 0.371, -11.599], [6.321, 2.926, -9.909], [0.103, 10.739, -9.822], [4.486, 11.017, -9.788], [6.453, 9.258, -9.747], [8.638, 4.309, -9.718], [2.398, 9.338, -9.796], [4.327, 4.704, -9.706], [2.268, 3.023, -9.566], [8.686, 6.085, -7.676], [6.542, 7.661, -7.637], [2.172, 7.705, -7.664], [6.489, 1.572, -7.613], [8.628, 12.268, -7.599], [4.337, 6.204, -7.54], [4.374, 0.032, -7.501], [2.181, 1.454, -7.487], [0.0, 10.731, -5.42], [0.0, 4.599, -5.42], [4.336, 10.731, -5.42], [4.336, 4.599, -5.42], [2.168, 3.066, -5.42], [2.168, 9.198, -5.42], [6.504, 3.066, -5.42], [6.504, 9.198, -5.42], [2.168, 1.533, -3.252], [2.168, 7.665, -3.252], [6.504, 1.533, -3.252], [6.504, 7.665, -3.252], [4.336, 6.132, -3.252], [4.336, 0.0, -3.252], [0.0, 6.132, -3.252], [0.0, 0.0, -3.252], [4.336, 4.599, -1.084], [4.336, 10.731, -1.084], [0.0, 4.599, -1.084], [0.0, 10.731, -1.084], [6.504, 9.198, -1.084], [6.504, 3.066, -1.084], [2.168, 9.198, -1.084], [2.168, 3.066, -1.084], [6.504, 7.665, 1.084], [6.504, 1.533, 1.084], [2.168, 7.665, 1.084], [2.168, 1.533, 1.084], [0.0, 0.0, 1.084], [0.0, 6.132, 1.084], [4.336, 0.0, 1.084], [4.336, 6.132, 1.084], [0.0, 10.731, 3.252], [0.0, 4.599, 3.252], [4.336, 10.731, 3.252], [4.336, 4.599, 3.252], [2.168, 3.066, 3.252], [2.168, 9.198, 3.252], [6.504, 3.066, 3.252], [6.504, 9.198, 3.252], [2.168, 1.533, 5.42], [2.168, 7.665, 5.42], [6.504, 1.533, 5.42], [6.504, 7.665, 5.42], [4.336, 6.132, 5.42], [4.336, 0.0, 5.42], [0.0, 6.132, 5.42], [0.0, 0.0, 5.42], [6.673, 3.243, 7.453], [2.002, 3.261, 7.455], [0.036, 10.606, 7.495], [4.359, 4.542, 7.519], [4.284, 10.657, 7.549], [6.489, 9.153, 7.689], [2.177, 9.041, 7.705], [-0.005, 4.948, 7.824], [8.558, 0.019, 9.479], [6.419, 1.524, 9.472], [4.74, 6.043, 9.62], [4.25, -0.001, 9.651], [2.005, 1.656, 9.678], [2.199, 7.366, 9.875], [6.794, 7.813, 10.005], [4.425, 7.565, 11.525], [0.298, 8.282, 11.567], [4.095, 10.188, 11.618], [8.051, 10.943, 11.766], [5.72, 4.63, 11.796], [0.817, 5.778, 11.838], [1.865, 3.319, 11.918], [6.814, 1.95, 12.01], [2.977, 0.516, 12.07], [6.348, 9.248, 12.874], [8.222, 3.885, 12.952], [3.34, 5.256, 12.91], [1.683, 10.611, 12.933], [7.206, 6.581, 12.992], [0.555, 1.153, 12.917], [5.488, 12.124, 12.916], [4.357, 2.512, 12.966], [2.388, 7.958, 13.053], [4.774, 7.272, 14.318], [0.11, 8.644, 14.34], [3.986, 10.015, 14.351], [1.04, 5.949, 14.373], [7.832, 11.349, 14.36], [1.96, 3.174, 14.405], [5.793, 4.568, 14.417], [6.844, 1.838, 14.435], [3.004, 0.474, 14.458], [7.261, 6.608, 15.681], [6.346, 9.295, 15.669], [3.407, 5.226, 15.71], [0.563, 1.135, 15.706], [1.535, 10.674, 15.726], [5.422, 12.043, 15.723], [4.415, 2.51, 15.732], [8.248, 3.892, 15.757], [2.486, 7.976, 15.82], [0.062, 8.633, 17.065], [4.894, 7.276, 17.061], [1.025, 5.921, 17.093], [7.793, 11.351, 17.066], [3.946, 10.008, 17.07], [6.825, 1.829, 17.118], [2.971, 0.454, 17.126], [5.842, 4.549, 17.104], [1.998, 3.191, 17.108], [6.344, 9.312, 18.418], [2.486, 7.963, 18.452], [7.29, 6.599, 18.439], [5.383, 12.04, 18.432], [1.519, 10.664, 18.43], [4.41, 2.506, 18.448], [0.561, 1.135, 18.427], [3.435, 5.246, 18.439], [8.261, 3.876, 18.441], [3.937, 10.005, 19.807], [0.062, 8.64, 19.805], [4.898, 7.275, 19.801], [2.967, 0.454, 19.821], [7.782, 11.363, 19.8], [2.025, 3.195, 19.82], [6.811, 1.818, 19.822], [1.027, 5.914, 19.815], [5.842, 4.546, 19.824], [6.333, 9.322, 21.175], [2.476, 7.958, 21.192], [7.3, 6.581, 21.205], [5.375, 12.054, 21.19], [1.508, 10.683, 21.183], [4.408, 2.498, 21.206], [0.563, 1.146, 21.174], [3.44, 5.237, 21.203], [8.268, 3.86, 21.164], [3.92, 10.012, 22.516], [0.063, 8.632, 22.538], [4.894, 7.278, 22.526], [2.968, 0.461, 22.555], [7.771, 11.363, 22.526], [2.021, 3.196, 22.573], [6.818, 1.823, 22.563], [1.037, 5.915, 22.548], [5.834, 4.542, 22.564]]}}, {"contact_face": "(011)", "contact_strains_percent": [4.4, -4.7], "area_angstrom2": 79.8, "formula": "Ga42Pd51Sb40Ta18", "electron_barrier_eV": 0.35, "hole_barrier_eV": 0.19, "interface_energy_J_per_m2": 0.3, "k_mesh": [4, 2, 1], "largest_force_eV_per_angstrom": 0.078, "relaxation_settled": true, "thickest_mixed_layer_angstrom": 1.7, "contact_atoms": 69, "contact_atoms_over_3.6_angstrom_from_the_semiconductors": 34, "structure_from_the_learned_potential": {"lattice_angstrom": [[0.0, 6.132, 0.0], [-13.008, 0.0, 0.0], [4.682, -0.82, 41.614]], "species": ["Ta", "Ta", "Ta", "Ta", "Ta", "Ta", "Pd", "Pd", "Pd", "Pd", "Pd", "Pd", "Pd", "Pd", "Pd", "Pd", "Pd", "Pd", "Ga", "Ga", "Ga", "Ga", "Sb", "Sb", "Pd", "Sb", "Ga", "Sb", "Ga", "Sb", "Sb", "Sb", "Ga", "Ga", "Ga", "Ga", "Ga", "Sb", "Sb", "Sb", "Ga", "Sb", "Sb", "Sb", "Ga", "Ga", "Ga", "Sb", "Sb", "Sb", "Ga", "Ga", "Ga", "Sb", "Sb", "Sb", "Ga", "Ga", "Ga", "Sb", "Sb", "Sb", "Ga", "Ga", "Ga", "Sb", "Sb", "Sb", "Ga", "Ga", "Ga", "Sb", "Sb", "Sb", "Ga", "Ga", "Ga", "Ga", "Sb", "Sb", "Sb", "Ga", "Ga", "Sb", "Ga", "Ga", "Sb", "Ga", "Sb", "Sb", "Sb", "Sb", "Ga", "Sb", "Ga", "Pd", "Pd", "Sb", "Sb", "Ga", "Ga", "Ga", "Ga", "Pd", "Pd", "Pd", "Pd", "Pd", "Pd", "Pd", "Pd", "Pd", "Pd", "Pd", "Pd", "Ta", "Ta", "Ta", "Ta", "Ta", "Ta", "Pd", "Pd", "Pd", "Pd", "Pd", "Pd", "Pd", "Pd", "Pd", "Pd", "Pd", "Pd", "Ta", "Ta", "Ta", "Ta", "Ta", "Ta", "Pd", "Pd", "Pd", "Pd", "Pd", "Pd", "Pd", "Pd", "Pd", "Pd", "Pd", "Pd"], "cartesian_positions_angstrom": [[-7.148, 2.762, -16.842], [-11.509, 4.811, -16.85], [-9.336, 0.713, -16.844], [-2.79, 0.734, -16.786], [-0.645, 2.774, -16.785], [-4.971, 4.803, -16.748], [-9.666, 3.196, -15.792], [-11.835, 1.123, -15.726], [-7.508, 5.179, -15.723], [-5.329, 1.113, -15.69], [-0.995, 5.214, -15.677], [-3.168, 3.126, -15.611], [-3.544, 5.54, -14.432], [-7.892, 1.468, -14.484], [-12.152, 3.556, -14.386], [-1.302, 1.461, -14.338], [-5.766, 3.458, -14.322], [-9.994, 5.58, -14.334], [-10.337, 1.903, -13.779], [-12.404, 5.934, -13.661], [-8.212, 3.857, -13.658], [-5.996, 5.798, -13.649], [-1.624, 3.958, -13.36], [-3.873, 1.783, -13.33], [-10.167, 3.823, -12.065], [-6.876, 1.586, -11.932], [-9.173, 0.099, -11.907], [-0.695, 0.89, -11.435], [-11.134, 1.536, -11.3], [-4.278, 4.667, -10.146], [-8.564, 4.622, -9.769], [-0.063, 4.733, -9.7], [-6.347, 3.093, -9.693], [-2.175, 3.103, -9.692], [-10.829, 3.315, -9.571], [-4.32, 5.942, -7.752], [-8.66, 0.049, -7.591], [-6.436, 1.486, -7.586], [-10.863, 1.561, -7.589], [-2.233, 1.512, -7.569], [-0.049, 0.064, -7.518], [0.0, 4.599, -5.42], [-8.672, 4.599, -5.42], [-4.336, 4.599, -5.42], [-10.84, 3.066, -5.42], [-6.504, 3.066, -5.42], [-2.168, 3.066, -5.42], [-10.84, 1.533, -3.252], [-6.504, 1.533, -3.252], [-2.168, 1.533, -3.252], [-8.672, 0.0, -3.252], [-4.336, 0.0, -3.252], [0.0, 0.0, -3.252], [-8.672, 4.599, -1.084], [-4.336, 4.599, -1.084], [0.0, 4.599, -1.084], [-6.504, 3.066, -1.084], [-2.168, 3.066, -1.084], [-10.84, 3.066, -1.084], [-6.504, 1.533, 1.084], [-2.168, 1.533, 1.084], [-10.84, 1.533, 1.084], [-4.336, 0.0, 1.084], [0.0, 0.0, 1.084], [-8.672, 0.0, 1.084], [-4.336, 4.599, 3.252], [0.0, 4.599, 3.252], [-8.672, 4.599, 3.252], [-2.168, 3.066, 3.252], [-10.84, 3.066, 3.252], [-6.504, 3.066, 3.252], [-2.168, 1.533, 5.42], [-10.84, 1.533, 5.42], [-6.504, 1.533, 5.42], [0.0, 0.0, 5.42], [-8.672, 0.0, 5.42], [-4.336, 0.0, 5.42], [-6.481, 3.152, 7.496], [-8.726, 4.564, 7.536], [-4.292, 4.601, 7.615], [-13.002, 4.621, 7.627], [-2.153, 3.032, 7.637], [-10.88, 3.015, 7.656], [-6.498, 1.373, 9.442], [-8.797, 0.048, 9.607], [-12.904, 0.151, 9.73], [-2.194, 1.505, 9.874], [-4.328, 5.998, 9.895], [-10.81, 1.738, 10.015], [-6.69, 2.741, 11.865], [-8.608, 4.874, 11.888], [-0.109, 4.849, 11.976], [-2.09, 3.062, 12.059], [-4.414, 4.49, 12.237], [-10.801, 3.362, 12.585], [-1.317, 0.9, 13.096], [-7.622, 0.768, 13.294], [-10.235, 0.739, 14.273], [-3.673, 0.857, 14.428], [-5.903, 4.999, 14.68], [-12.411, 4.898, 14.657], [-1.487, 2.879, 14.69], [-7.964, 2.837, 14.756], [-10.533, 3.183, 15.194], [-8.337, 5.201, 15.391], [-1.824, 5.268, 15.441], [-3.994, 3.295, 15.468], [-12.699, 1.156, 15.442], [-6.145, 1.206, 15.572], [-10.855, 5.562, 16.647], [-8.782, 1.467, 16.675], [-13.006, 3.565, 16.708], [-4.32, 5.663, 16.759], [-2.192, 1.555, 16.745], [-6.494, 3.616, 16.754], [-2.511, 4.0, 17.848], [-9.097, 3.902, 17.787], [-11.244, 1.874, 17.813], [-0.36, 6.011, 17.829], [-6.9, 5.993, 17.836], [-4.682, 1.956, 17.881], [-0.716, 2.26, 19.02], [-11.564, 4.28, 18.983], [-2.865, 0.232, 19.049], [-7.259, 2.206, 18.956], [-5.039, 4.311, 19.027], [-9.427, 0.146, 18.978], [-11.915, 0.567, 20.17], [-9.761, 2.586, 20.128], [-1.048, 4.688, 20.184], [-5.42, 0.587, 20.146], [-3.222, 2.651, 20.188], [-7.602, 4.623, 20.117], [-3.578, 5.021, 21.315], [-1.389, 0.942, 21.344], [-5.784, 2.943, 21.294], [-10.108, 4.978, 21.319], [-7.959, 0.878, 21.282], [-12.241, 2.971, 21.326], [-1.735, 3.318, 22.5], [-12.592, 5.354, 22.526], [-3.936, 1.248, 22.471], [-8.3, 3.273, 22.46], [-6.127, 5.318, 22.439], [-10.436, 1.252, 22.485], [0.083, 1.653, 23.662], [-10.8, 3.658, 23.678], [-2.1, 5.727, 23.641], [-6.475, 1.61, 23.583], [-4.276, 3.684, 23.571], [-8.635, 5.702, 23.626]]}, "structure_relaxed_in_r2scan": {"lattice_angstrom": [[0.0, 6.132, 0.0], [-13.008, 0.0, 0.0], [4.699, -0.821, 41.618]], "species": ["Ta", "Ta", "Ta", "Ta", "Ta", "Ta", "Pd", "Pd", "Pd", "Pd", "Pd", "Pd", "Pd", "Pd", "Pd", "Pd", "Pd", "Pd", "Ga", "Ga", "Ga", "Ga", "Sb", "Sb", "Pd", "Sb", "Ga", "Sb", "Ga", "Sb", "Sb", "Sb", "Ga", "Ga", "Ga", "Ga", "Ga", "Sb", "Sb", "Sb", "Ga", "Sb", "Sb", "Sb", "Ga", "Ga", "Ga", "Sb", "Sb", "Sb", "Ga", "Ga", "Ga", "Sb", "Sb", "Sb", "Ga", "Ga", "Ga", "Sb", "Sb", "Sb", "Ga", "Ga", "Ga", "Sb", "Sb", "Sb", "Ga", "Ga", "Ga", "Sb", "Sb", "Sb", "Ga", "Ga", "Ga", "Ga", "Sb", "Sb", "Sb", "Ga", "Ga", "Sb", "Ga", "Ga", "Sb", "Ga", "Sb", "Sb", "Sb", "Sb", "Ga", "Sb", "Ga", "Pd", "Pd", "Sb", "Sb", "Ga", "Ga", "Ga", "Ga", "Pd", "Pd", "Pd", "Pd", "Pd", "Pd", "Pd", "Pd", "Pd", "Pd", "Pd", "Pd", "Ta", "Ta", "Ta", "Ta", "Ta", "Ta", "Pd", "Pd", "Pd", "Pd", "Pd", "Pd", "Pd", "Pd", "Pd", "Pd", "Pd", "Pd", "Ta", "Ta", "Ta", "Ta", "Ta", "Ta", "Pd", "Pd", "Pd", "Pd", "Pd", "Pd", "Pd", "Pd", "Pd", "Pd", "Pd", "Pd"], "cartesian_positions_angstrom": [[-7.154, 2.774, -16.856], [-11.527, 4.809, -16.847], [-9.354, 0.706, -16.852], [-2.762, 0.781, -16.766], [-0.629, 2.803, -16.763], [-4.975, 4.833, -16.707], [-9.68, 3.195, -15.819], [-11.831, 1.136, -15.736], [-7.535, 5.153, -15.745], [-5.304, 1.136, -15.716], [-0.99, 5.248, -15.67], [-3.167, 3.155, -15.61], [-3.564, 5.545, -14.414], [-7.903, 1.466, -14.557], [-12.146, 3.579, -14.367], [-1.303, 1.493, -14.338], [-5.8, 3.446, -14.308], [-9.996, 5.587, -14.326], [-10.34, 1.906, -13.803], [-12.42, 5.966, -13.673], [-8.224, 3.839, -13.654], [-6.022, 5.832, -13.717], [-1.616, 3.97, -13.349], [-3.842, 1.807, -13.341], [-10.19, 3.812, -12.07], [-6.93, 1.555, -11.955], [-9.193, 0.062, -11.841], [-0.727, 0.847, -11.422], [-11.152, 1.523, -11.329], [-4.259, 4.668, -10.164], [-8.533, 4.599, -9.725], [-0.069, 4.732, -9.682], [-6.318, 3.066, -9.723], [-2.155, 3.086, -9.685], [-10.812, 3.305, -9.598], [-4.323, 5.922, -7.752], [-8.647, 0.055, -7.578], [-6.421, 1.489, -7.594], [-10.856, 1.562, -7.591], [-2.24, 1.5, -7.564], [-0.042, 0.067, -7.503], [0.0, 4.599, -5.42], [-8.672, 4.599, -5.42], [-4.336, 4.599, -5.42], [-10.84, 3.066, -5.42], [-6.504, 3.066, -5.42], [-2.168, 3.066, -5.42], [-10.84, 1.533, -3.252], [-6.504, 1.533, -3.252], [-2.168, 1.533, -3.252], [-8.672, 0.0, -3.252], [-4.336, 0.0, -3.252], [0.0, 0.0, -3.252], [-8.672, 4.599, -1.084], [-4.336, 4.599, -1.084], [0.0, 4.599, -1.084], [-6.504, 3.066, -1.084], [-2.168, 3.066, -1.084], [-10.84, 3.066, -1.084], [-6.504, 1.533, 1.084], [-2.168, 1.533, 1.084], [-10.84, 1.533, 1.084], [-4.336, 0.0, 1.084], [0.0, 0.0, 1.084], [-8.672, 0.0, 1.084], [-4.336, 4.599, 3.252], [0.0, 4.599, 3.252], [-8.672, 4.599, 3.252], [-2.168, 3.066, 3.252], [-10.84, 3.066, 3.252], [-6.504, 3.066, 3.252], [-2.168, 1.533, 5.42], [-10.84, 1.533, 5.42], [-6.504, 1.533, 5.42], [0.0, 0.0, 5.42], [-8.672, 0.0, 5.42], [-4.336, 0.0, 5.42], [-6.48, 3.161, 7.489], [-8.734, 4.567, 7.529], [-4.293, 4.613, 7.622], [-13.014, 4.633, 7.638], [-2.169, 3.035, 7.636], [-10.888, 3.033, 7.649], [-6.507, 1.362, 9.407], [-8.821, 0.064, 9.587], [-12.911, 0.192, 9.739], [-2.215, 1.525, 9.869], [-4.34, 5.994, 9.926], [-10.812, 1.787, 10.017], [-6.742, 2.715, 11.827], [-8.58, 4.908, 11.868], [-0.087, 4.853, 11.949], [-2.051, 3.061, 12.089], [-4.459, 4.444, 12.272], [-10.767, 3.404, 12.583], [-1.314, 0.883, 13.085], [-7.649, 0.806, 13.328], [-10.25, 0.753, 14.271], [-3.674, 0.863, 14.462], [-5.87, 4.977, 14.694], [-12.382, 4.873, 14.645], [-1.483, 2.854, 14.706], [-7.957, 2.827, 14.797], [-10.51, 3.187, 15.192], [-8.32, 5.182, 15.366], [-1.802, 5.266, 15.414], [-3.981, 3.286, 15.497], [-12.708, 1.134, 15.435], [-6.154, 1.177, 15.601], [-10.862, 5.547, 16.629], [-8.801, 1.423, 16.656], [-13.007, 3.549, 16.692], [-4.314, 5.65, 16.775], [-2.181, 1.54, 16.757], [-6.489, 3.601, 16.755], [-2.492, 4.003, 17.831], [-9.124, 3.858, 17.75], [-11.27, 1.832, 17.808], [-0.366, 5.993, 17.82], [-6.903, 5.957, 17.8], [-4.668, 1.953, 17.874], [-0.71, 2.273, 19.031], [-11.57, 4.272, 18.974], [-2.857, 0.238, 19.07], [-7.265, 2.175, 18.922], [-5.036, 4.298, 19.031], [-9.431, 0.115, 18.947], [-11.914, 0.575, 20.193], [-9.773, 2.567, 20.115], [-1.044, 4.704, 20.219], [-5.422, 0.575, 20.138], [-3.216, 2.658, 20.205], [-7.608, 4.588, 20.082], [-3.567, 5.013, 21.316], [-1.361, 0.969, 21.366], [-5.797, 2.909, 21.282], [-10.104, 4.986, 21.316], [-7.979, 0.846, 21.263], [-12.212, 3.007, 21.342], [-1.722, 3.33, 22.506], [-12.572, 5.383, 22.554], [-3.928, 1.231, 22.454], [-8.297, 3.263, 22.434], [-6.135, 5.295, 22.396], [-10.42, 1.269, 22.494], [0.099, 1.688, 23.671], [-10.782, 3.688, 23.708], [-2.102, 5.73, 23.654], [-6.474, 1.592, 23.559], [-4.292, 3.667, 23.544], [-8.618, 5.708, 23.621]]}}], "notes_on_the_results": {"notes": ["in all of its cells the two crystals have mixed, so the interface isn't abrupt: the barrier there is that of the mixed layer found, and not of the contact's own crystal and face, and the interface energy includes the heat of that reaction, as far as this thin cell and short search let it go", "the search could add or remove atoms at the chemical potentials given, as if from a reservoir, and the interface energy includes what that gained; had the two crystals been their only source, with pure elements left over, the same cells would give 0.83 J/m², or less if those elements reacted in turn", "the calculated gap is 0.2 to 0.4 eV narrower than the measured one"]}, "run_times": ["structure search with the learned potential PET-MAD, 8 runs (95 to 206 atoms): 386 to 1,361 s each on 16 vCPUs (AMD EPYC, Intel Xeon).", "r²SCAN relaxation in our DFT code, 3 runs (95 to 151 atoms): 95 to 240 s each on 16 vCPUs (AMD EPYC, Intel Xeon).", "r²SCAN single point in our DFT code (95 atoms): 945 s on 16 vCPUs (Intel Xeon).", "r²SCAN single point in our DFT code, 2 runs (97 to 151 atoms): 140 to 284 s each on 16 vCPUs (AMD EPYC).", "r²SCAN relaxation in our DFT code (197 atoms): 337 s on 60 vCPUs (Intel Xeon).", "r²SCAN single point in our DFT code (197 atoms): 223 s on 60 vCPUs (Intel Xeon)."]}